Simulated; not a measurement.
{"formula": "Ba2Sr2P2O", "space_group": "I4/mmm", "property": "band gap", "method": {"name": "HSE06, without phonons or spin–orbit coupling, but for the values that name the coupling", "program": "dft", "known_error": "In our tests on 150 semiconductors to which it gave 1 to 4 eV, HSE06 missed the measured gap by 0.3 eV on average, and was up to about 1 eV too narrow in ionic ones."}, "notes": ["Coordinates of k are in the reciprocal axes of the conventional cell."], "structure": {"cell": {"a": 4.855, "c": 16.71}, "sites": [["Ba", "4e", 0, 0, 0.1734], ["Sr", "4c", 0, 0.5, 0], ["P", "4e", 0, 0, 0.3697], ["O", "2a", 0, 0, 0]], "relaxed_in": "r²SCAN+rVV10", "starting_structure": "a calculated one, made by putting other elements into a structure from the Materials Project or the Crystallography Open Database and relaxing it with the learned potential PET-OMat"}, "values": {"band_gap_eV": 1.24, "gap_type": "direct", "valence_top_at": "zone-boundary point k = (0, 0, 1)", "conduction_bottom_at": "zone-boundary point k = (0, 0, 1)", "least_direct_gap_eV": 1.24, "band_gap_with_spin_orbit_eV": 1.2}, "ground_state": {"method": "r²SCAN+rVV10", "program": "dft", "energy_above_hull_meV_per_atom": 0, "band_gap_eV": 0.87, "magnetic_order": "none"}, "notes_on_the_results": {"notes": ["The gap with spin–orbit coupling is HSE06's, less the 0.04 eV that the coupling takes from the gap in r²SCAN on this structure."]}, "run_times": {"this_property": ["HSE06 single point (7 atoms, 72 k-points): 14 s on 16 vCPUs (AMD EPYC).", "r²SCAN single point, 2 runs (7 atoms): 6 s (75 k-points) and 12 s (243 k-points) on 4 vCPUs (AMD EPYC).", "r²SCAN single point with band energies, 2 runs (7 atoms, 75 k-points): 7 s (bands at 3 k-points) and 12 s (bands at 39 k-points) on 4 vCPUs (AMD EPYC).", "r²SCAN+SOC single point with band energies (7 atoms, 75 k-points, with a search for the band edges over many further k-points): 7 s on 16 vCPUs (AMD EPYC).", "Together these used 8.1 vCPU-minutes.", "Of these, the runs added for a study of the band edges with spin–orbit coupling (methods run: r²SCAN, r²SCAN+SOC) used 4.3 vCPU-minutes.", "A calculation may also rest on runs that weren't added for it."]}}